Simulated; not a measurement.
{"formula": "NiPd4", "space_group": "R-3m", "property": "plasma frequency and Fermi velocity", "method": {"name": "r²SCAN", "program": "The DFT code and BoltzTraP2 26.3.1", "known_error": "In our tests on 28 metals, its plasma frequencies missed the measured ones by 13% in the median and were mostly too high, most of all in the magnets Fe and FeSn, at 1.7 and 2.6 times the measured."}, "notes": ["BoltzTraP2 interpolated the bands from 299 irreducible k-points. The sums over the Fermi surface are at 300 K, without spin–orbit coupling. The plasma frequency is Drude's, unscreened. All electrons are taken to have one mean free path λ, which isn't calculated. Correlations that make electrons heavier are left out.", "These are the figures of the magnetic order that is given, and can change much with that order.", "The remaining notes are on the crystal's structure and ground state.", "r²SCAN can give a metal moments that are too large, or that the real one lacks, and can choose the wrong order."], "caution": "The crystal's structure or ground state is in some doubt; see the notes after the results.", "structure": {"cell": {"a": 2.738, "c": 32.962}, "sites": [["Ni", "3a", 0, 0, 0], ["Pd", "6c", 0, 0, 0.2015], ["Pd", "6c", 0, 0, 0.395]], "relaxed_in": "r²SCAN", "starting_structure": "a calculated one from the Alexandria database"}, "values": {"plasma_frequency_eV": 6.2, "rms_fermi_velocity_1e5_m_per_s": 5.18, "resistivity_times_mean_free_path_1e-16_ohm_m2": 8.11, "lowest_plasma_frequency_eV": 4.8, "highest_plasma_frequency_eV": 6.79, "resistivity_times_mean_free_path_along_best_axis_1e-16_ohm_m2": 6.51, "resistivity_times_mean_free_path_along_worst_axis_1e-16_ohm_m2": 16.0, "spin_polarisation_of_current_percent": 9}, "ground_state": {"method": "r²SCAN", "program": "dft", "energy_above_hull_meV_per_atom": 7, "magnetic_order": "ferromagnetic", "kind_of_order_is_decided_in_this_method": false}, "notes_on_the_results": {"notes": ["The plasma frequency is 6.79 eV in the ab plane and 4.80 along c, with a root mean square of 6.20.", "The resistivity times λ is 6.51 × 10⁻¹⁶ Ω m² in the ab plane and 16.0 along c, with a harmonic mean of 8.11.", "The mean plasma frequency is 4.58 eV for the majority spin and 4.18 eV for the minority spin, which add in squares. In these sums the two spins have 0.14 and 0.64 states per eV and atom, with root-mean-square velocities of 9.09 and 3.85 × 10⁵ m/s. With one relaxation time, the current's spin polarisation is 9%, in favour of the majority spin.", "The remaining notes are on the crystal's structure and ground state.", "Another structure of this formula, one from Alexandria in space group I4/mmm, lies 5 meV per atom below the crystal.", "The magnetic order is undecided, since the lowest states are too close to rank with confidence."]}, "run_times": {"this_property": ["r²SCAN single point with band energies, 3 runs (5 atoms, 1,600 k-points, spin-polarised): from 13 s (bands at 132 k-points) to 16 s (bands at 299 k-points) on 16 vCPUs (AMD EPYC), summing to 44 s.", "BoltzTraP2, band interpolation and Boltzmann transport, 2 runs (5 atoms): 36 s (21 bands, 132 irreducible k-points) and 38 s (22 bands, 299 irreducible k-points) on 4 vCPUs (Intel Xeon).", "Together these used 17 vCPU-minutes."]}}